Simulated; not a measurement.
{"formula": "MnMoF6", "space_group": "P-1", "property": "magnetocrystalline anisotropy and orbital moments", "method": {"name": "r²SCAN with spin–orbit coupling, in the projected form, by second variation, and then self-consistently", "program": "dft", "known_error": "Our tests hardly cover such a crystal, and so don't give its error. r²SCAN has no unique form for spins that can tilt. On 60 random magnets with small cells, in the DFT code but with older PAW data and coarser k-meshes, the spin–orbit part in its multicollinear form, which we trust less, differed from the projected form's by a median of 21%, and had the other sign for 6."}, "notes": ["These values belong to the calculated collinear order, which may well not be the real one, and another order would have others.", "With 4d and 5d ions we have set three insulators against measurements, whose sizes are uncertain by a factor of two or three. For SrRu₂O₆ and NaOsO₃ r²SCAN gave the measured easy axis, but a smaller size, by up to about five times, or fifteen with canting left out. For (NH₄)₂ReF₆, with rubidium standing in for its ammonium, it gave about twice the size that a powder's susceptibility suggests, and the other sign.", "An element's sites are numbered as they come in the structure.", "The remaining notes are on the crystal's structure and ground state.", "The gap in r²SCAN+U may be too narrow, but a U on Mo or W can also open a gap in a crystal that is really a metal.", "r²SCAN+U can choose the wrong magnetic order, or give one to a crystal that really has none.", "With a U, an order of the d orbitals can distort a crystal far more than it really does."], "caution": "Some of these results are doubtful; see the notes after them.", "structure": {"cell": {"a": 5.189, "b": 5.231, "c": 5.658, "alpha": 62.96, "beta": 62.72, "gamma": 60.74}, "sites": [["Mn", "1a", 0, 0, 0], ["Mo", "1h", 0.5, 0.5, 0.5], ["F", "2i", 0.1377, 0.7321, 0.7412], ["F", "2i", 0.2565, 0.614, 0.2659], ["F", "2i", 0.3822, 0.1266, 0.7461]], "relaxed_in": "r²SCAN+U (U = 1.7 eV on Mn and 2.7 eV on Mo)", "starting_structure": "a calculated one from the Open Quantum Materials Database"}, "values": {"anisotropy_constant_MJ_per_m3": 0.45, "anisotropy_energy_meV_per_magnetic_atom": 0.16, "easy_axis": "[1 −0.69 −0.30]", "hard_axis": "[0.41 1 −0.74]", "direction_is_clear_of_the_known_error": null, "orbital_moments_μB": {"spins along [1 −0.69 −0.30]": {"Mn": 0.003, "Mo": -0.145, "F3": 0.003, "F1": -0.006}, "spins along [0.38 −0.03 1]": {"Mn": 0.001, "Mo": -0.14, "F3": 0.002, "F1": 0.002}}}, "ground_state": {"method": "r²SCAN+U", "program": "dft", "energy_above_hull_meV_per_atom": 0, "magnetic_order": "antiferromagnetic", "kind_of_order_is_decided_in_this_method": null}, "notes_on_the_results": {"notes": ["In the calculated order, spins are opposed in all of the Mn–Mo pairs at 3.84 Å and in half at 3.87 Å. The real crystal's pattern can be another.", "These values may be far off, even in sign, since it is an insulator whose Mo has 2 of one spin's d orbitals, and none of the other's, over 80% full.", "Spin–orbit coupling is added to the collinear state by second variation, and then self-consistently. In r²SCAN the spin moments within atomic spheres are Mn ±4.17, Mo ±1.09, F1 ±0.04 μB. This calculation leaves out the U, so its moments and gap differ from the ground state's. The magnetic atoms are taken to be those of Mn and Mo. Without spin–orbit coupling, and on a rough k-mesh, the gap is about 0.6 eV. With the coupling, the narrowest in the self-consistent runs is 0.62 eV.", "The easiest direction comes out as [1 −0.69 −0.30]. Spins along [0.38 −0.03 1] cost 0.159 meV per magnetic atom more, and along [0.41 1 −0.74], the hardest, 1.761. The barrier between the first two is K = 0.45 MJ/m³. In our tests on insulators semilocal functionals have missed by as much as this K, so which direction is easiest is in some doubt.", "In meV per magnetic atom, the energy along [0.38 −0.03 1] less that along [1 −0.69 −0.30] is made of +0.152 from spin–orbit coupling in second variation, +0.000 from making it self-consistent and +0.007 from the dipolar fields between the atoms (without a sample's shape). Half the change in each element's spin–orbit energy is Mn −0.019, Mo +0.159, F +0.016. That splits what two elements cause together equally between them, and would add up to the first part if second order were exact.", "Orbital moments are means over a site's atoms, projected on orthogonalised (Löwdin) atomic orbitals, in second variation, and positive where parallel to the atom's spin.", "The dipolar part is summed over the spin density of the run without spin–orbit coupling. It leaves out each atom's field on itself, taking an atom to be all the points that lie nearest to it. With touching spheres as the atoms, it would be +0.006 meV per magnetic atom, in place of +0.007.", "In its projected form, r²SCAN sees the spin density only along the direction that is being tested, so a tilt of the spins away from that direction has no exchange field.", "The finest k-mesh has 576 points, with a smearing of 0.05 eV. The directions are compared by their free energies at that smearing. The PAW data and the cutoff, of 627 eV, are the defaults of the DFT code.", "The anisotropy is for 0 K, and includes the dipolar energy. We haven't tested the orbital moments against measurements. The anisotropy belongs to the distorted crystal, and can be quite different in space group Fm-3m, with which the relaxation began.", "The remaining notes are on the crystal's structure and ground state.", "The crystal's relaxation began in space group Fm-3m with 8 atoms in the primitive cell, and didn't keep that symmetry.", "The magnetic order is undecided, since the order that was lowest in rougher runs has no final run on this structure.", "The pattern of the opposed spins is in doubt, since the order that was lowest in rougher runs seems to lack a change of structure by which the ground state gained.", "Whether the kind of magnetic order is decided isn't given."]}, "run_times": {"this_property": ["r²SCAN single point, 2 runs (16 atoms, spin-polarised): 12 s (72 k-points) and 20 s (48 k-points) on 16 vCPUs (Intel Xeon).", "NumPy and SciPy, dipolar sum over the spin density: 5 s on 16 vCPUs (Intel Xeon).", "r²SCAN single point with force-theorem magnetic anisotropy, continued from the converged state (16 atoms, 72 k-points, 576-point k-mesh for the non-self-consistent bands, spin-polarised): 2.3 min on 16 vCPUs (Intel Xeon).", "r²SCAN+SOC single point, 6 runs (16 atoms, 576 k-points, non-collinear): 4.3 to 6.5 min each on 16 vCPUs (Intel Xeon), summing to 31 min.", "Together these used 9.0 vCPU-hours."]}}